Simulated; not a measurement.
{"formula": "MgMnGe2O6", "space_group": "C2/c", "property": "band gap and magnetic moments under pressure", "method": {"name": "r²SCAN+U (U = 1.7 eV on Mn), from cells of slightly less and more volume with the shape and atoms relaxed, at 0 K", "program": "dft", "known_error": "In our tests of r²SCAN on nine mostly stiff crystals without moments, the gap's dE/d ln V was on average 1.0 eV from the measured one and its dE/dP 7 meV per GPa, though a soft crystal's error per GPa can be many times that, and those tests say nothing of a magnet's slopes."}, "notes": ["The remaining notes are on the crystal's structure and ground state.", "In our tests on oxides of divalent Mn or Ni, the gap in r²SCAN with a U was mostly too narrow, by up to 1.8 eV.", "r²SCAN+U can choose the wrong magnetic order, or give one to a crystal that really has none."], "caution": "Some of these results are doubtful; see the notes after them.", "structure": {"cell": {"a": 9.798, "b": 9.049, "c": 5.253, "beta": 102.38}, "sites": [["Mg", "4e", 0, 0.0927, 0.25], ["Mn", "4e", 0, 0.7244, 0.25], ["Ge", "8f", 0.2037, 0.4061, 0.2868], ["O", "8f", 0.1146, 0.0865, 0.6299], ["O", "8f", 0.1216, 0.2536, 0.1312], ["O", "8f", 0.1415, 0.4382, 0.5805]], "relaxed_in": "r²SCAN+U (U = 1.7 eV on Mn)", "starting_structure": "a guess, made by putting other elements into another crystal's structure, and relaxing or resizing it with learned potentials"}, "values": {"gap_slope_with_pressure_meV_per_GPa": -5.7, "gap_slope_with_log_volume_eV": 0.68, "least_direct_gap_slope_with_log_volume_eV": 0.64, "log_moment_slope_with_log_volume": 0.03, "hydrostatic_bulk_modulus_GPa": 118}, "ground_state": {"method": "r²SCAN+U", "program": "dft", "energy_above_hull_meV_per_atom": 0, "band_gap_eV": 2.07, "magnetic_order": "antiferromagnetic"}, "notes_on_the_results": {"notes": ["With 2% less and more volume (steps of 0.02 in ln V), and the shape and atoms relaxed, in the same magnetic order, the pressure changes by +2.51 and −2.21 GPa, which is a bulk modulus of 118 GPa. Each 1% of volume changes a by 0.35%, b by 0.43% and c by 0.29%, and the angles too.", "The r²SCAN+U gap changes by −12 meV when squeezed and by +15 meV when stretched, so dE/d ln V is 0.68 eV and dE/dP is −5.7 meV per GPa.", "The least direct gap changes by −12 meV when squeezed and by +14 meV when stretched, so its dE/d ln V is 0.64 eV and its dE/dP is −5.4 meV per GPa.", "The integral of the spin density's size, which is 0.50 μB per atom, changes by −0.07% when squeezed and by +0.07% when stretched, so d ln m/d ln V is 0.03.", "A slope of under 1 eV in the volume is within the method's error, so even its sign is unsure."]}, "run_times": {"this_property": ["r²SCAN+U relaxation in a fixed cell, 9 runs (40 atoms, 96 k-points, spin-polarised): from 54 s (4 steps) to 3.5 min (5 steps) on 16 vCPUs, summing to 17 min.", "r²SCAN+U single point with band energies, 3 runs (40 atoms, 96 k-points, bands at 49 k-points, spin-polarised): 40 to 51 s each on 16 vCPUs (AMD EPYC), summing to 2.2 min.", "Together these used 5.0 vCPU-hours."]}}